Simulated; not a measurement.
{"film": "amorphous Zr₂Al₂O₇", "gas": "Kr", "method": "Plane-wave PAW DFT in VASP 6.6.1, at Γ, in fixed periodic cells with one neutral molecule or atom of the gas. The learned potential PET-MAD-S 1.6, with D3, proposed the sites and paths, and chose the optimiser's steps. Any structure here was then relaxed on r²SCAN+rVV10's own forces, with a cutoff of 400 eV and VASP's standard PAW datasets for most non-metals. Those settings also gave the vibrations, and leave multiple bonds such as N₂'s about 1% too long. Energies are single points at those structures, with more accurate datasets and a cutoff of 600 eV, in r²SCAN+rVV10, rev-vdW-DF2, PBE0-D3(BJ) and r²SCAN. The last lacks long-range dispersion, and any of them may prefer another site or path than the first's. Spin is assumed to be absent. Energies have no zero-point or thermal term, unless they say so.", "cells": "The film is modelled by 6 periodic cells, with no surface, which were chosen from 8 for a low energy and a wide gap. First the learned potential PET-MAD-S 1.6 quenched them from the melt at a median of about 60 K/ps, with springs to keep hot anions from pairing. r²SCAN, in an earlier build of our DFT code, then aged each by keeping whichever of over 100 local disturbances lowered it, and r²SCAN+rVV10 relaxed it to zero stress. This case tried 5 of them, with their atoms relaxed again in VASP.", "check_against_measurements": "This case has no verdict of its own. r²SCAN+rVV10's medians, with zero-point energy, were compared with measurements by marks that were set beforehand. Plain, melt-quenched amorphous SiO₂ passes, against silica glass. For He, Ne, H₂, O₂, Ar and N₂ the barriers to diffusion are off by 0.11 eV (14%) on average, and the permeabilities, at 200 to 1,000 °C, by a factor of 5. With Kr too, the permeabilities' activation energies are off by 0.16 eV (19%). Ar's barriers are too high, and O₂'s and N₂'s too low. SiO₂ of ordinary density that was built by bond switching is too open: its permeabilities are about 30 times too high, and their activation energies just miss their mark of 25%. A looser set of four barriers to diffusion, whose real films may differ from these cells, is off by 44%, and misses its mark of 35%. He's in amorphous ZrSiO₄ is within 1%, and water's is too low by under 10% in SiO₂ and by about a quarter in porous SiCOH, but H₂'s in hydrogenated carbon is six times too high. Against membranes that probably have pores or defects, with no mark, the activation energies of He and H₂ in SiC:H are six to eight times too high, and in the most methylated SiCOH, He's is about 20% too high and CO₂'s a third of the measured one. So a deposited film may pass a gas far more easily than these cells do.", "known_errors": "These are of the barrier to permeation in r²SCAN+rVV10, with percentages of the values' mean size. A case's cells scatter by 0.42 eV (37%) on average, as a standard deviation, so a median of five is itself rough. In cells of 22 films, nearly all of light elements, eight k-points or single points in a second code (our DFT code) each moved it by under 0.01 eV (under 1%) on average. Relaxing at the final settings moved it by 0.02 eV (1%), mostly through one cell that fell by a fifth. In the learned potential, eight copies of the cell with one molecule lowered it by 0.04 eV (3%) on average, and by up to 0.12 eV, in the 20 that converged. A harder search from another seed gave the same value, to 0.03 eV, in 24 of 28 cells, a lower one in two, a higher one in one, and no path in one. ", "film_alone": {"atoms_in_a_cell": {"Al": 20, "O": 70, "Zr": 20}, "density_g_per_cm3": 4.66, "median_gap_at_Γ_eV": {"r²SCAN+rVV10": 3.95, "rev-vdW-DF2": 3.5, "PBE0-D3(BJ)": 5.84, "r²SCAN": 3.97}}, "definitions": "A cell's path is the lowest that was found on which the gas can go on without end, in any one direction, through the periodic film. A window is a narrow place between two voids, and a top is a maximum of the energy along a path. The barrier to permeation is the highest top's energy minus the free gas's, and is negative where the whole path lies below that. The barrier to diffusion is that top's energy minus the cell's lowest site's, for a gas that has come to equilibrium among the sites. The gas has to stay whole, with no new covalent bond, though it may bind to a metal's ion, and H₂O, NH₃, HF and H₂ to any cation. Nothing here includes pinholes, cracks, grain boundaries, pores wider than a cell or transport after a reaction, any of which can carry far more in a real film. The potential searched the windows, dropping any hop in which the gas reacts, and it alone shows that a path joins up. DFT converged those of its tops that could be the highest, and their rivals, and then relaxed to both sides of the highest. A ring is a loop of the film's bonds at that top. The gas is followed in straight lines from the top to the minima on both sides, and may cross the smallest ring well before or after the top, which counts only if that ring is still whole. A larger ring is also named if one was found around the gas at the top. A top's lowest vibration is taken for the one along the path, and is left out. The gas's vibrations are harmonic, with the film held. One whose force constant is negative or under 0.05 eV/Å² is listed as soft, and is raised to that wherever it's used. The film's strain energy is that of its atoms as they stand, with the gas taken away, minus the relaxed film's. Two of the film's atoms count as bonded up to 0.33 Å beyond their covalent radii's sum, but not a metal to a metal, Si or Ge, nor two cations that only share an edge. A bond is listed as broken or made only if their distance also changes by more than 0.5 Å.", "cells_with_a_value": 5, "doubts": ["Some of these results are doubtful; see the notes after them."], "median_barrier_to_permeation_eV": {"r²SCAN+rVV10": 6.28, "rev-vdW-DF2": 6.34, "PBE0-D3(BJ)": 6.02, "r²SCAN": 6.66}, "methods_with_dispersion_agree_on_that": {"on_the_sign": true, "spread_eV": 0.32, "as_a_percent_of_r²SCAN+rVV10's": 5}, "median_barrier_to_diffusion_eV": {"r²SCAN+rVV10": 4.43, "rev-vdW-DF2": 4.16, "PBE0-D3(BJ)": 4.24, "r²SCAN": 4.44}, "r²SCAN+rVV10's_medians_with_the_gas's_zero-point_energy_eV": {"permeation": 6.31, "diffusion": 4.43}, "rough_permeability": {"about": "By transition-state theory at each cell's highest top alone: (kT/h) × (q_top/q_gas) × exp(−E/kT) × L²/(3V) ÷ RT. E is the barrier to permeation with no zero-point energy, L the path's repeat and V the cell's volume. q_top is the partition function of the gas's vibrations there, less the lowest, and q_gas the free ideal gas's in a unit volume, both from the bottoms of their wells. Every method takes r²SCAN+rVV10's vibrations. For a dilute gas, the flux through a film is this times the difference in pressure, divided by the thickness. It leaves out other paths and tops, tunnelling, the film's own motion and any change in the film on heating. It's therefore uncertain by a power of ten at best, and by many where the barrier is high, the film is cold or the cells differ.", "median_log10_of_mol_per_m_s_Pa": {"25 °C": {"r²SCAN+rVV10": -121.1, "rev-vdW-DF2": -122.1, "PBE0-D3(BJ)": -116.6, "r²SCAN": -127.4}, "200 °C": {"r²SCAN+rVV10": -81.7, "rev-vdW-DF2": -82.3, "PBE0-D3(BJ)": -78.9, "r²SCAN": -85.7}, "400 °C": {"r²SCAN+rVV10": -61.8, "rev-vdW-DF2": -62.2, "PBE0-D3(BJ)": -59.8, "r²SCAN": -64.6}}, "r²SCAN+rVV10's_in_each_cell": {"25 °C": [-121.1, -137.1, -118.6, -116.2, -124.9], "200 °C": [-81.7, -91.9, -80.1, -78.6, -84.1], "400 °C": [-61.8, -68.9, -60.6, -59.6, -63.4]}}, "by_cell": {"cell 1": {"search": "The potential tried 70 windows and relaxed 244 hops among 72 sites, in 74,589 force calls. The path repeats after 10.5 Å. DFT was run at 2 of its 14 tops, and at 14 of rival paths. It found a dip beside the highest, and so searched on beyond that.", "highest_top": {"energy_above_the_free_gas_eV": {"r²SCAN+rVV10": 6.28, "rev-vdW-DF2": 6.56, "PBE0-D3(BJ)": 6.02, "r²SCAN": 6.66}, "r²SCAN+rVV10": {"it_is": "a converged saddle", "zero-point_energy_above_the_free_gas's_eV": 0.02, "gas's_wavenumbers_per_cm": [150, 230], "nearest_contacts_Å": "Kr···O 2.59, Kr···Zr 2.61, Kr···O 2.76, Kr···O 2.84, Kr···O 2.85, Kr···Zr 2.86", "gas's_Bader_charge": 0.02, "from_its_centre_to_the_untouched_film's_nearest_atom_Å": 0.89, "film's_largest_move_Å": "O 1.79", "film's_strain_energy_eV": 4.55, "part_of_that_which_stays_once_the_film_is_relaxed_without_the_gas_eV": 1.14, "film's_bonds_changed": {"broken": {"Al–O": 3, "Zr–O": 8}, "made": {"Al–O": 1, "Zr–O": 8}}, "film's_atoms_within_4_Å_of_that_centre": "O 1.96 0.72 1.52; Zr -0.40 -1.79 -1.86; O -0.21 2.06 1.82; O -1.55 -0.04 -2.38; O -2.72 0.65 0.57; Zr 1.32 2.51 0.37; O 2.15 1.51 -1.13; O -1.52 -0.87 2.26; O 1.68 -1.78 -1.49; Al -0.71 0.63 2.77; O -1.95 -2.16 -0.49; O 1.43 -2.22 1.32; Al -2.69 -1.20 0.85; O -0.34 3.01 -0.81; Al 2.35 -2.68 -0.13; Zr -3.22 1.19 -1.35; Zr -0.33 2.53 -2.79; Zr 2.35 -0.92 2.85; O 0.69 0.14 3.76; O 0.42 -1.24 -3.77"}}, "barrier_to_diffusion_eV": {"r²SCAN+rVV10": 2.52, "rev-vdW-DF2": 2.86, "PBE0-D3(BJ)": 2.29, "r²SCAN": 2.46}, "the_step_across_that_top_in_r²SCAN+rVV10": {"gas's_move_Å": 0.2, "film's_largest_move_Å": 2.0, "top_above_the_minima_on_its_two_sides,_at_the_relaxations'_settings_eV": [0.65, 1.51]}}, "cell 2": {"search": "The potential tried 70 windows and relaxed 243 hops among 82 sites, in 84,168 force calls. The path repeats after 10.6 Å. DFT was run at 2 of its 17 tops, and at 1 of rival paths.", "highest_top": {"energy_above_the_free_gas_eV": {"r²SCAN+rVV10": 7.22, "rev-vdW-DF2": 7.26, "PBE0-D3(BJ)": 6.98, "r²SCAN": 7.6}, "r²SCAN+rVV10": {"it_is": "a converged saddle", "zero-point_energy_above_the_free_gas's_eV": 0.03, "gas's_wavenumbers_per_cm": [190, 260], "nearest_contacts_Å": "Kr···O 2.47, Kr···O 2.53, Kr···O 2.55, Kr···Zr 2.61, Kr···O 2.62, Kr···O 2.71", "gas's_Bader_charge": 0.01, "from_its_centre_to_the_untouched_film's_nearest_atom_Å": 1.44, "film's_largest_move_Å": "O 1.23", "film's_strain_energy_eV": 4.14, "film's_bonds_changed": {"broken": {"Zr–O": 6}, "made": {"Al–O": 2, "Zr–O": 3}}, "film's_atoms_within_4_Å_of_that_centre": "O -0.27 0.81 2.32; O 1.23 -0.94 -2.01; O -1.46 0.50 -2.02; Zr -0.46 -1.59 2.01; O 1.52 1.90 -0.97; O -0.72 -2.61 0.00; Al 0.38 -2.35 -1.36; Zr 2.08 1.52 1.12; Al -1.59 1.83 1.50; O -0.85 2.78 0.19; Zr 0.66 0.90 -2.81; O -2.81 1.08 0.42; O 1.63 -2.34 1.06; O -2.44 -0.93 2.06; Zr -2.34 2.23 -1.39; O 2.91 -0.13 2.00; O -0.75 -2.53 -2.68; O -0.49 2.93 -2.31; Al -3.73 -0.47 0.87; Zr -2.21 -1.09 -3.12"}}, "barrier_to_diffusion_eV": {"r²SCAN+rVV10": 4.43, "rev-vdW-DF2": 4.16, "PBE0-D3(BJ)": 4.59, "r²SCAN": 4.44}, "the_step_across_that_top_in_r²SCAN+rVV10": {"gas's_move_Å": 2.7, "film's_largest_move_Å": 2.2, "smallest_ring_found_that_the_gas_passes_through": "Al₂Zr₃O₅", "top_above_the_minima_on_its_two_sides,_at_the_relaxations'_settings_eV": [2.11, 1.43]}}, "cell 3": {"search": "The potential tried 70 windows and relaxed 187 hops among 67 sites, in 75,324 force calls. The path repeats after 10.7 Å. DFT was run at 3 of its 9 tops, and at 0 of rival paths.", "highest_top": {"energy_above_the_free_gas_eV": {"r²SCAN+rVV10": 6.13, "rev-vdW-DF2": 6.2, "PBE0-D3(BJ)": 5.75, "r²SCAN": 6.52}, "r²SCAN+rVV10": {"it_is": "a converged saddle", "zero-point_energy_above_the_free_gas's_eV": 0.02, "gas's_wavenumbers_per_cm": [180, 200], "nearest_contacts_Å": "Kr···O 2.47, Kr···O 2.50, Kr···O 2.65, Kr···O 2.76, Kr···O 2.77, Kr···Al 2.79", "gas's_Bader_charge": -0.04, "from_its_centre_to_the_untouched_film's_nearest_atom_Å": 1.89, "film's_largest_move_Å": "O 1.24", "film's_strain_energy_eV": 3.51, "part_of_that_which_stays_once_the_film_is_relaxed_without_the_gas_eV": 0.81, "film's_bonds_changed": {"broken": {"Al–O": 2, "Zr–O": 2}, "made": {"Al–O": 2, "Zr–O": 1}}, "film's_atoms_within_4_Å_of_that_centre": "O 0.79 -1.61 -1.70; O 0.49 -0.99 2.24; O 0.36 2.36 1.14; O -2.67 0.69 -0.20; O -0.14 2.39 -1.40; Al -2.58 -1.05 0.04; Al -1.80 1.76 -1.25; Al 1.43 2.44 -0.46; O -1.96 -1.18 1.78; Al 1.94 -0.33 -2.17; O 2.39 1.24 -1.43; O -2.22 -1.11 -1.80; O 2.54 -1.82 0.79; Al 2.24 -0.69 2.21; Zr -0.84 0.41 3.12; Zr -0.92 -2.60 -2.13; O 2.64 1.03 2.11; O 0.33 -3.56 0.03; Zr -0.39 -2.79 2.29; O -2.19 -2.98 -0.19; Al -0.99 3.47 0.95; Zr 2.21 -3.11 -1.09; O -2.10 3.35 -0.48; O -2.29 1.42 -2.93"}}, "barrier_to_diffusion_eV": {"r²SCAN+rVV10": 4.47, "rev-vdW-DF2": 4.34, "PBE0-D3(BJ)": 4.24, "r²SCAN": 4.46}, "the_step_across_that_top_in_r²SCAN+rVV10": {"gas's_move_Å": 0.7, "film's_largest_move_Å": 2.4, "top_above_the_minima_on_its_two_sides,_at_the_relaxations'_settings_eV": [1.12, 1.46]}}, "cell 4": {"search": "The potential tried 71 windows and relaxed 187 hops among 75 sites, in 67,686 force calls. The path repeats after 10.9 Å. DFT was run at 3 of its 23 tops, and at 0 of rival paths.", "highest_top": {"energy_above_the_free_gas_eV": {"r²SCAN+rVV10": 5.98, "rev-vdW-DF2": 5.75, "PBE0-D3(BJ)": 5.94, "r²SCAN": 6.4}, "r²SCAN+rVV10": {"it_is": "a structure that was relaxed across the path, where the energy was still rising", "zero-point_energy_above_the_free_gas's_eV": 0.03, "gas's_wavenumbers_per_cm": [220, 220], "nearest_contacts_Å": "Kr···O 2.47, Kr···O 2.52, Kr···Zr 2.61, Kr···O 2.74, Kr···O 2.75, Kr···O 2.75", "gas's_Bader_charge": 0.04, "from_its_centre_to_the_untouched_film's_nearest_atom_Å": 0.98, "film's_largest_move_Å": "O 2.47", "film's_strain_energy_eV": 3.73, "film's_bonds_changed": {"broken": {"Zr–O": 2}, "made": {"Al–O": 3}}, "film's_atoms_within_4_Å_of_that_centre": "O 0.01 0.38 -2.44; O -0.71 -2.19 1.00; Zr -1.15 1.77 1.53; O 1.99 -1.10 1.53; O 1.28 -2.03 -1.34; O -0.41 0.27 2.71; O -0.24 2.72 -0.64; Zr 1.34 1.81 -1.80; O -2.45 1.61 -0.12; Zr 2.90 -0.68 -0.36; O 2.83 1.39 -0.31; Al 1.14 -1.14 -2.98; Zr 0.40 -1.83 2.83; Zr 0.21 -3.43 -0.31; O 2.43 0.04 -2.46; Al -1.95 2.80 -1.51; O -3.61 -1.12 0.13; O -2.66 -1.12 2.47; Al -3.74 0.49 -0.54; O 0.13 3.07 2.32"}}, "barrier_to_diffusion_eV": {"r²SCAN+rVV10": 4.05, "rev-vdW-DF2": 3.72, "PBE0-D3(BJ)": 4.09, "r²SCAN": 4.06}}, "cell 5": {"search": "The potential tried 70 windows and relaxed 215 hops among 77 sites, in 82,049 force calls. The path repeats after 10.9 Å. DFT was run at 7 of its 32 tops, and at 2 of rival paths. It found a dip beside the highest, and so searched on beyond that.", "highest_top": {"energy_above_the_free_gas_eV": {"r²SCAN+rVV10": 6.51, "rev-vdW-DF2": 6.34, "PBE0-D3(BJ)": 6.49, "r²SCAN": 6.93}, "r²SCAN+rVV10": {"it_is": "a converged saddle", "zero-point_energy_above_the_free_gas's_eV": 0.02, "gas's_wavenumbers_per_cm": [180, 190], "nearest_contacts_Å": "Kr···O 2.64, Kr···O 2.65, Kr···O 2.66, Kr···Zr 2.70, Kr···Al 2.70, Kr···O 2.74", "gas's_Bader_charge": -0.03, "from_its_centre_to_the_untouched_film's_nearest_atom_Å": 1.01, "film's_largest_move_Å": "O 1.97", "film's_strain_energy_eV": 4.45, "film's_bonds_changed": {"broken": {"Al–O": 1, "Zr–O": 5}, "made": {"Al–O": 1, "Zr–O": 6}}, "film's_atoms_within_4_Å_of_that_centre": "O 2.04 -1.62 0.43; O 0.89 1.10 2.24; O -2.14 -1.28 0.93; Zr 1.15 -1.07 -2.19; Al 0.78 2.38 1.01; O -1.98 -1.00 -1.61; Al -2.76 0.08 -0.21; Al -0.81 1.83 -2.13; O -0.02 2.84 -0.71; O -2.25 1.66 -0.93; O 0.63 0.88 -2.75; O 0.15 -1.19 2.87; Zr 2.18 -0.56 2.20; O -1.06 2.57 1.51; O 2.33 2.28 -0.33; Al -0.95 -2.37 2.13; O -0.20 -3.28 0.82; O 2.96 -0.43 -1.78; Al -0.29 0.69 3.54; Al -1.92 3.14 0.07; O 1.24 -3.04 -1.92; O -2.03 0.38 3.20; O -3.62 0.73 1.25; O -1.82 0.95 -3.35; Zr 1.76 -3.58 0.02"}}, "barrier_to_diffusion_eV": {"r²SCAN+rVV10": 4.7, "rev-vdW-DF2": 4.45, "PBE0-D3(BJ)": 4.73, "r²SCAN": 4.72}, "the_step_across_that_top_in_r²SCAN+rVV10": {"gas's_move_Å": 0.5, "film's_largest_move_Å": 1.7, "top_above_the_minima_on_its_two_sides,_at_the_relaxations'_settings_eV": [0.39, 1.68]}}}, "notes_on_the_results": {"doubts": ["Across cell 1's highest top the gas's centre moves only 0.2 Å, so there it only turns or shifts, and a lower path may avoid that.", "The search in cell 1 stopped at its limit, so a lower path is more likely to have been missed there.", "The search in cell 2 stopped at its limit, so a lower path is more likely to have been missed there.", "The search in cell 3 stopped at its limit, so a lower path is more likely to have been missed there.", "The relaxations from the two sides of cell 4's highest top ended in about the same place, so DFT hasn't shown what it joins.", "At cell 4's highest top, no saddle was accepted, and the energy was still rising along the proposed direction, so that value could be too low or too high.", "The search in cell 4 stopped at its limit, so a lower path is more likely to have been missed there.", "Across cell 5's highest top the gas's centre moves only 0.5 Å, so there it only turns or shifts, and a lower path may avoid that.", "In r²SCAN+rVV10 the gas stops in a dip beside cell 5's highest top, and the top beyond that dip wasn't found, so the value is only a lower bound for that path.", "The search in cell 5 stopped at its limit, so a lower path is more likely to have been missed there."]}, "run_times": ["r²SCAN+rVV10 relaxation and vibrations of the free gas, in VASP (1 atoms): 47 s on 16 vCPUs (AMD EPYC).", "single points in r²SCAN+rVV10, then rev-vdW-DF2, then r²SCAN, then PBE0-D3(BJ), in VASP, 16 runs (1 to 111 atoms): 177 to 5,120 s each on 16 vCPUs (AMD EPYC, Intel Xeon).", "r²SCAN+rVV10 relaxation of the film alone, in VASP, 15 runs (110 atoms): 166 to 2,490 s each on 16 vCPUs (AMD EPYC, Intel Xeon).", "the search for sites and paths with the learned potential PET-MAD-S 1.6, 5 runs (111 atoms): 7,993 to 12,287 s each on 16 vCPUs (AMD EPYC, Intel Xeon).", "r²SCAN+rVV10 relaxation of the gas at a site, in VASP, 12 runs (111 atoms): 208 to 428 s each on 16 vCPUs (AMD EPYC, Intel Xeon).", "r²SCAN+rVV10 search for the saddle at a top, in VASP, 36 runs (111 atoms): 383 to 4,001 s each on 16 vCPUs (AMD EPYC, Intel Xeon).", "r²SCAN+rVV10 relaxations from both sides of the highest top, in VASP, 5 runs (111 atoms): 1,257 to 1,832 s each on 16 vCPUs (AMD EPYC, Intel Xeon).", "single points in r²SCAN+rVV10, in VASP, 10 runs (110 atoms): 288 to 476 s each on 16 vCPUs (AMD EPYC, Intel Xeon).", "r²SCAN+rVV10 vibrations of the gas in the held film, in VASP, 10 runs (111 atoms): 433 to 758 s each on 16 vCPUs (AMD EPYC, Intel Xeon)."]}